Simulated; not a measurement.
{"formula": "Ti2GeC", "space_group": "P6_3/mmc", "property": "relaxed structure and ground state", "method": {"name": "r²SCAN", "program": "dft", "in_general": "The crystal is relaxed with density functional theory in a plane-wave PAW code, using r²SCAN, a meta-GGA functional, with spin. DFT starts from a learned potential's guess (PET-MAD or PET-OMat) where that lies near the starting structure, and from the starting structure too where the guess goes far. A few collinear magnetic orders are tried wherever a moment survives, and the relaxation keeps the starting symmetry unless such an order lowers it. All this is at 0 K, for perfectly ordered crystals, without zero-point energy, spin–orbit coupling, a Hubbard U or long-range dispersion forces."}, "values": {"volume_Å3_per_atom": 13.3, "density_g_per_cm3": 5.63, "formation_energy_eV_per_atom": -0.888, "cohesive_energy_eV_per_atom": 6.1, "band_gap_eV": 0.0, "magnetic_order": "none"}, "structure": {"cell": {"a": 3.084, "c": 12.912}, "sites": [["Ti", "4f", "1/3", "2/3", 0.5893], ["Ge", "2c", "1/3", "2/3", 0.25], ["C", "2a", 0, 0, 0]], "relaxed_in": "r²SCAN", "starting_structure": "a calculated one from the Materials Project", "before_relaxation": {"space_group": "P6_3/mmc", "cell": {"a": 3.087, "c": 12.916}, "sites": [["Ti", "4f", "1/3", "2/3", 0.5893], ["Ge", "2c", "1/3", "2/3", 0.25], ["C", "2a", 0, 0, 0]]}}, "notes_on_the_results": {"notes": ["Relaxed Ti₂GeC: space group P6_3/mmc, 8 atoms in the primitive cell, 13.30 Å³ per atom, 5.63 g/cm³", "Neighbours: Ti has 3 C at 2.12 Å, 3 Ge at 2.73 Å and 9 Ti (3 at 2.91 and 6 at 3.08 Å). Ge has 6 Ti at 2.73 Å and 6 Ge at 3.08 Å [anticuboctahedron]. C has 6 Ti at 2.12 Å [CTi₆ octahedron, angles 87 to 93°].", "Formation energy: −0.888 eV per atom, from ω-Ti (space group P6/mmm, lower in r²SCAN than its usual form), Ge (space group Fd-3m) and graphite (space group P6_3/mmc).", "Magnetism: no moments. No lower state came from starting with parallel spins.", "Band gap (r²SCAN): none, so it is a metal. The density of states at the Fermi level, averaged over about 0.1 eV, is 0.39 per eV per atom."]}, "run_times": {"this_calculation": ["r²SCAN single point, 5 runs (8 atoms): from 4 s (128 k-points, spin-polarised) to 8 s (432 k-points, spin-polarised, light settings) on 4 vCPUs, summing to 32 s.", "r²SCAN relaxation, 2 runs (8 atoms): 7 s (432 k-points, 5 steps) and 10 s (1,024 k-points, 4 steps) on 4 vCPUs.", "r²SCAN single point with band energies (8 atoms, 507 k-points, bands at 164 k-points): 9 s on 4 vCPUs (AMD EPYC).", "Together these used 3.9 vCPU-minutes."]}}